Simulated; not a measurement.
{"title": "C₂H₄(g) → C₂H₄*, at a bare Si atom at a step's edge on otherwise H-covered 4H-SiC(000-1) with bilayer steps", "sort": "addition to dangling bonds", "process": "epitaxy on 4H-SiC from the vapour, or its doping, pretreatment or contamination", "equation": "C₂H₄(g) → C₂H₄*", "surface": "H-covered 4H-SiC(000-1) with bilayer steps: the face that ends in C, with a strip of the top bilayer, four zigzag chains wide, that runs along ⟨11-20⟩ and repeats every eight. The slab is two atomic layers thinner between the strips. The site is at the edge that ends in atoms with one dangling bond each. At the other edge, a top atom of Si is bonded to the lower terrace, and one of C bears two H. The terraces are far narrower than an off-axis wafer's, and only one of the polytype's two sorts of bilayer is on top. Each dangling bond bears H, except at the reacting site. The site is two neighbouring atoms of a step's edge (Si and Si), of which the first bears nothing and the second H. The step takes place at the first of those two atoms. What it costs to uncover a site isn't counted. In the equation, * marks a group on the surface.", "molecules": ["ethylene"], "series": [{"series": "addition to dangling bonds, as the face changes (reaction: C₂H₄(g) → C₂H₄*; crystal: 4H-SiC; cover of the other sites: H; other atom's group: H)", "what_changes": "the face", "here": "(000-1) with bilayer steps, at a bare Si atom at a step's edge"}, {"series": "addition to dangling bonds, as the reaction changes (crystal: 4H-SiC; face: (000-1) with bilayer steps; cover of the other sites: H; other atom's group: H; at a bare Si atom at a step's edge)", "what_changes": "the reaction", "here": "C₂H₄(g) → C₂H₄*"}], "method": {"slab": "The slab has 6 atomic layers, and was built at the bulk's r²SCAN+rVV10 lattice constants. Its lowest two layers are held, as is the underside's ending of H. The top's reconstruction and cover were chosen, and weren't tested against others. For this record DFT relaxed all but the 96 held atoms of the slab's 231 (Si₈₀C₈₀H₇₁), in a periodic cell of 12.30 by 21.30 Å at 90° (2.62 nm²) that is 25 Å high.", "dft": "Plane-wave PAW DFT in our DFT code, with a cutoff of 510 eV (around which the plane waves fade out), the single k-point (0.25, 0.25), Gaussian smearing of 0.02 eV and a dipole correction. Each gas is one molecule in a box, at the same cutoff. Structures were converged on r²SCAN+rVV10's own forces, to 0.03 eV/Å unless a doubt says otherwise, by our optimiser, in which a learned potential only chooses the next point. Each energy is then a single point with a search for lower electronic states, magnetic ones included. The values in HSE06-D3(BJ), rev-vdW-DF2, RPBE and ωB97M-V are such single points on r²SCAN+rVV10's structures, and not those methods' own minima or saddles. RPBE has no dispersion term, so can put a state that dispersion binds, as it does a large adsorbed molecule, far too high.", "search": "Paths were searched with the potential PET-MAD (PET-MAD-S 1.6, learned from r²SCAN without spin), with D3(BJ) added. From 1 choice of reacting atoms it relaxed 80 poses with the bonds half made, tried to climb from 13 of them to saddles, and drove the bonds from 10 other starts, and found 10 paths, repeats included. One of the lowest paths was then tried in DFT. A lower path, or another reaction altogether, may exist. Any barrier between the gas and the path's start wasn't searched for in DFT.", "clusters": "A value “on a cluster” is the slab's in ωB97M-V, plus the named method's less ωB97M-V's on C5H13Si, which is cut from each structure around the reacting atoms, with H on its 7 cut bonds. A gas is its own cluster. Those runs are our DFT code's, all-electron and scalar-relativistic, with the functionals in x2c-TZVPPall with added diffuse functions, and with no counterpoise correction. CCSD(T) is on restricted Hartree–Fock orbitals, with a frozen core and frozen natural orbitals, in x2c-TZVPPall, and MP2 adds the step to x2c-QZVPPall with diffuse functions, without extrapolating. Whatever the cluster leaves out, such as most of a molecule's binding by dispersion, stays the hybrid's. As a test of the cut, the change from r²SCAN+rVV10 to ωB97M-V in the reaction energy differs by 0.06 eV between cluster and slab, or 6% of that value.", "zero_point_terms": "They are harmonic, from the vibrations of 12 atoms at and around the reacting bonds, with all the others held. Each is for r²SCAN+rVV10's own states, and needn't suit a method whose value is between others.", "warnings": "The optimiser's points go through the program's interface for dynamics, which can warn of a trajectory's energy whenever the search jumps to an unrelated structure. A real change of electronic state at a given structure shows against its single point, and is then listed as a doubt."}, "known_errors": ["This sort of step missed our check against measurements. Against the measured activation energy of acetylene's sticking on Si(001), with zero-point terms added and the lowest of our mechanisms, r²SCAN+rVV10 was 0.50 eV too low (311% of its size). On the same structures the error was 0.48 eV (302%) in HSE06-D3(BJ), 0.41 eV (255%) in rev-vdW-DF2, 0.01 eV (6%) in RPBE. An apparent activation energy of sticking is only a rough measure of the saddle's energy from the gas.", "In 94 random steps of this kind, a second search with two to four times the tries found a path more than 0.1 eV lower, or one with no barrier, in 6, where barriers averaged 1.0 eV. Six slower ones hadn't ended, and neither search can find a mechanism that wasn't among its routes.", "On our structures, mostly of non-metals, VASP's single points repeated 133 of r²SCAN+rVV10's barriers to 0.008 eV on average (1% of their mean size), and 159 reaction energies to 0.012 eV (1%). A finer k-mesh moved such values by under 0.01 eV on average (under 1%), and by 0.17 eV at most.", "Energies are electronic ones, extrapolated to no smearing, with no zero-point, thermal or entropy terms and no spin–orbit coupling. They hold for this slab and coverage, and the slab's size wasn't varied for this case."], "reacting_bonds": {"site_and_mechanism": "one C atom bonds to the bare site", "bonds_to_form": ["C232–Si19"]}, "outcome": "No barrier was found along this path. DFT followed it downhill to the reacted state. It starts 0.17 eV below the reactants apart, with the gas's nearest atom 2.7 Å from one of the surface's.", "values": [{"quantity": "barrier from the path's start to its end", "definition": "No saddle was found, in r²SCAN+rVV10. The other methods didn't test that.", "eV": {"r²SCAN+rVV10": 0.0}}, {"quantity": "reaction energy", "definition": "The energy of the path's end less that of the reactants apart. It's negative where the step releases energy. The product is the minimum in which this path ends, and may not be the lowest.", "eV": {"r²SCAN+rVV10": -1.01, "CCSD(T) on a cluster": -0.92, "HSE06-D3(BJ)": -1.09, "rev-vdW-DF2": -0.78, "RPBE": -0.21, "ωB97M-V": -1.03}, "agreement": "The slab's 4 methods with dispersion agree on the sign, and span 0.31 eV, or 31% of r²SCAN+rVV10's value. RPBE, without dispersion, has the same sign as r²SCAN+rVV10.", "zero_point_term_to_add_eV": {"r²SCAN+rVV10": 0.02}}], "states": {"about": "All of these are r²SCAN+rVV10's, unless a key names another method. An atom's number is its place in the cell, and a bonded neighbour is any atom within about 1.3 times the sum of the covalent radii, which at a saddle can be a mere contact. Energies count from the surface before the step, with any arriving gas far away. Stiff vibrations are the harmonic ones above 1300 cm⁻¹, of the atoms around the reacting bonds alone. Atoms' moments are Hirshfeld's. A slab's gap and edges are those of the whole thin slab at its k-points, surface states and underside included, so they aren't the material's own. Those points omit Γ, so they can overstate even the slab's gap, and serve only to compare states. Where a molecule has no bound empty level, its LUMO is a state of its box. The dipole is the whole cell's, and is positive where its positive end is on top.", "in_order": [{"state": "the surface before the step", "is": "a minimum", "stiff_vibrations_per_cm": [3015, 3015], "bonded_neighbours_Å": {"Si19": "C2 1.87, C3 1.87, C47 1.88"}, "bader_charges_e": {"Si19": 2.14}, "moments_muB": {"cell": 1.0, "Si19": 0.58}, "gap_eV": {"r²SCAN+rVV10": 1.86, "HSE06-D3(BJ)": 2.3}, "band_edges_from_the_vacuum_eV": {"r²SCAN+rVV10": {"highest_filled": -3.76, "lowest_empty": -1.9}, "HSE06-D3(BJ)": {"highest_filled": -4.06, "lowest_empty": -1.76}}, "dipole_e_Å": 2.49}, {"state": "the arriving gas", "is": "a molecule of C₂H₄", "stiff_vibrations_per_cm": [1384, 1472, 1683, 3119, 3139, 3196, 3226], "bonded_neighbours_Å": {"C232": "H234 1.08, H235 1.08, C233 1.32"}, "bader_charges_e": {"C232": -0.03}, "homo_lumo_gap_eV": {"r²SCAN+rVV10": 6.24, "HSE06-D3(BJ)": 7.1}}, {"state": "the path's start", "is": "no minimum, but the point from which DFT's free relaxation began, as the potential's search placed it", "energy_eV": -0.17, "lengths_Å": {"C232–Si19": 3.47}}, {"state": "the path's end", "is": "a minimum", "energy_eV": -1.01, "lengths_Å": {"C232–Si19": 1.94}, "stiff_vibrations_per_cm": [1420, 1460, 3007, 3007, 3040, 3100, 3138, 3235], "bonded_neighbours_Å": {"Si19": "C3 1.87, C2 1.87, C47 1.91, C232 1.94", "C232": "H235 1.09, H234 1.09, C233 1.47, Si19 1.94"}, "bader_charges_e": {"Si19": 2.86, "C232": -0.62, "sum over the atoms from the gas": -0.7}, "moments_muB": {"cell": 1.0, "C233": 0.66}, "gap_eV": {"r²SCAN+rVV10": 2.61, "HSE06-D3(BJ)": 3.22}, "dipole_e_Å": 2.45}]}, "structures": {"about": "Positions in Å of the reacting groups and the atoms that hold them, with the vacuum along +z. The slab is periodic in its plane, so two bonded atoms may be printed a cell apart. The minima and saddles are r²SCAN+rVV10's.", "the path's start": "C2 4.61 9.74 13.12; C3 7.69 9.73 13.12; Si19 6.15 8.88 12.50; C47 6.15 8.88 10.62; C232 6.02 7.65 15.75; C233 6.19 8.64 16.62; H234 5.04 7.37 15.40; H235 6.86 7.10 15.35; H236 5.35 9.20 17.02; H237 7.18 8.93 16.96", "the path's end": "C2 4.60 9.76 13.13; C3 7.70 9.76 13.12; Si19 6.15 8.86 12.58; C47 6.15 8.86 10.67; C232 6.13 7.22 13.60; C233 6.25 7.56 15.02; H234 5.18 6.71 13.40; H235 6.94 6.57 13.29; H236 5.37 7.83 15.61; H237 7.22 7.66 15.49"}, "run_times": ["relaxations with the learned potential PET-MAD and D3(BJ) (231 atoms): 40 s on 8 vCPUs (Intel Xeon).", "search for the step's paths with the learned potential PET-MAD and D3(BJ) (237 atoms): 1,179 s on 16 vCPUs (AMD EPYC).", "r²SCAN+rVV10 relaxation in our DFT code, with the learned potential PET-MAD choosing the steps (231 atoms): 286 s on 16 vCPUs (AMD EPYC).", "r²SCAN+rVV10 single point in our DFT code, with a search for lower electronic states, 3 runs (231 to 237 atoms): 204 to 327 s each on 16 vCPUs (AMD EPYC).", "r²SCAN+rVV10 relaxation of a molecule in our DFT code, with the learned potential PET-MAD choosing the steps (6 atoms): 15 s on 8 vCPUs (AMD EPYC).", "r²SCAN+rVV10 single point of a molecule in our DFT code, with a search for lower electronic states (6 atoms): 28 s on 8 vCPUs (AMD EPYC).", "r²SCAN+rVV10 search for saddles and their ends in our DFT code, with the learned potential PET-MAD choosing the steps (237 atoms): 685 s on 16 vCPUs (AMD EPYC).", "rev-vdW-DF2 single point of a molecule in our DFT code, with a search for lower electronic states (6 atoms): 9 s on 8 vCPUs (AMD EPYC).", "RPBE single point of a molecule in our DFT code, with a search for lower electronic states (6 atoms): 5 s on 8 vCPUs (AMD EPYC).", "HSE06-D3(BJ) single point of a molecule in our DFT code, with a search for lower electronic states (6 atoms): 13 s on 8 vCPUs (AMD EPYC).", "ωB97M-V single point of a molecule in our DFT code, with a search for lower electronic states (6 atoms): 30 s on 8 vCPUs (AMD EPYC).", "rev-vdW-DF2 single point in our DFT code, with a search for lower electronic states, 2 runs (231 to 237 atoms): 141 to 147 s each on 16 vCPUs (AMD EPYC).", "RPBE single point in our DFT code, with a search for lower electronic states, 2 runs (231 to 237 atoms): 104 to 138 s each on 16 vCPUs (AMD EPYC).", "HSE06-D3(BJ) single point in our DFT code, with a search for lower electronic states, 2 runs (231 to 237 atoms): 23 to 25 s each on one H200.", "ωB97M-V single point in our DFT code, with a search for lower electronic states, 2 runs (231 to 237 atoms): 90 to 92 s each on one H200.", "r²SCAN+rVV10 force constants by finite differences in our DFT code, 2 runs (231 to 237 atoms): 1,066 to 2,416 s each on 16 vCPUs (AMD EPYC).", "r²SCAN+rVV10 force constants by finite differences in our DFT code (6 atoms): 66 s on 8 vCPUs (AMD EPYC).", "single points of a molecule or a capped cluster in HSE06-D3(BJ), ωB97M-V, r²SCAN+rVV10, in a triple-zeta basis, in our DFT code, 3 runs (6 to 19 atoms): 3 to 21 s each on 8 vCPUs (AMD EPYC).", "CCSD(T) of a molecule or a capped cluster in a triple-zeta basis, with MP2 in a quadruple-zeta one, in our DFT code, 2 runs (6 to 13 atoms): 5 to 142 s each on 8 vCPUs (AMD EPYC).", "CCSD(T) of a molecule or a capped cluster in a triple-zeta basis, with MP2 in a quadruple-zeta one, in our DFT code (19 atoms): 85 s on 16 vCPUs (AMD EPYC)."]}